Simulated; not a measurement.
{"formula": "ZrNbAg2Ge4", "space_group": "P4mm", "property": "electric field gradients and quadrupole couplings", "method": {"name": "r²SCAN", "program": "dft", "known_error": "In our tests on 74 crystals, 83 quadrupole couplings of various elements lay typically 10% from the measured ones, and within 25% four times in five, though small ones can be far off."}, "notes": ["The gradients are for atoms at rest. Vzz is the tensor's principal value of largest size. A coupling is the size of eQVzz/h, for the isotope's tabulated quadrupole moment Q (Stone, IAEA, INDC(NDS)-0833, 2021). A site's number counts its element's sites in the structure's order."], "caution": "Some of these results are doubtful; see the notes after them.", "values": {"sites": {"Zr": {"Vzz_1e21_V_per_m2": 3.04, "asymmetry": 0.0, "isotope": "91Zr", "quadrupole_coupling_size_MHz": 12.9, "highest_NQR_line_MHz": 3.88}, "Nb": {"Vzz_1e21_V_per_m2": -2.51, "asymmetry": 0.0, "Vzz_axis": "along c", "isotope": "93Nb", "quadrupole_coupling_size_MHz": 19.4, "highest_NQR_line_MHz": 3.23}, "Ag": {"Vzz_1e21_V_per_m2": 3.45, "asymmetry": 0.01}, "Ge1": {"Vzz_1e21_V_per_m2": 11.8, "asymmetry": 0.0, "isotope": "73Ge", "quadrupole_coupling_size_MHz": 55.7, "highest_NQR_line_MHz": 9.28}, "Ge2": {"Vzz_1e21_V_per_m2": 17.3, "asymmetry": 0.0, "isotope": "73Ge", "quadrupole_coupling_size_MHz": 81.8, "highest_NQR_line_MHz": 13.6}, "Ge3": {"Vzz_1e21_V_per_m2": -11.9, "asymmetry": 0.09, "isotope": "73Ge", "quadrupole_coupling_size_MHz": 56.2, "highest_NQR_line_MHz": 9.36}}}, "structure": {"cell": {"a": 3.794, "c": 9.682}, "sites": [["Zr", "1a", 0, 0, 0], ["Nb", "1b", 0.5, 0.5, 0.4354], ["Ag", "2c", 0.5, 0, 0.7162], ["Ge", "1a", 0, 0, 0.5121], ["Ge", "1b", 0.5, 0.5, 0.9224], ["Ge", "2c", 0.5, 0, 0.2256]], "relaxed_in": "r²SCAN", "starting_structure": "a calculated one from the Open Quantum Materials Database"}, "ground_state": {"method": "r²SCAN", "program": "dft", "energy_above_hull_meV_per_atom": 104, "magnetic_order": "none"}, "notes_on_the_results": {"notes": ["By Löwdin's projections, Nb's d orbitals hold 4.42 electrons, and dxy + dx²−y² − (dxz + dyz)/2 − dz² is −0.16, with z along the axis of Vzz. These counts move charge from anions to cations, so they compare only between sites with like neighbours, and to about 0.03 electron. A positive imbalance makes Vzz more positive, but uneven p orbitals, which aren't counted, often outweigh it.", "At Zr, Ag, Ge1, Ge2 and Ge3, a coarser mesh of k-points may change the gradient by up to a quarter, or by 0.04 × 10²¹ V/m² where it is small."]}, "run_times": {"this_property": ["r²SCAN single point with electric field gradients (8 atoms, 2,700 k-points): 15 s on 16 vCPUs (AMD EPYC).", "r²SCAN single point with electric field gradients (8 atoms, 1,352 k-points): 68 s on 4 vCPUs (Intel Xeon).", "r²SCAN single point (8 atoms, 648 k-points): 52 s on 4 vCPUs (Intel Xeon).", "Together these used 12 vCPU-minutes."]}}